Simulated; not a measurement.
{"formula": "LaCuAlGe2", "space_group": "I-4m2", "property": "relaxed structure and formation energy", "method": {"name": "r²SCAN", "program": "dft", "known_error": "On alloys and other crystals with few anions or none in our tests, it missed measured formation enthalpies by 0.05 eV per atom and volumes by 1.5% on average. Its competing phases and elements may have used any of our builds. Put on one zero, their energies agreed within 0.13 meV per atom in nine of ten, but about one magnetic run in fifty ended in another state."}, "notes": ["A learned potential took the relaxation's first steps, and DFT finished it. No distortion of lower symmetry was looked for, except any that an order of spins or orbitals brings, so the crystal may be unstable against one.", "The hull is built from a list of measured and predicted phases of these elements, in the same method. Most of those were relaxed by a learned potential and then loosely by DFT, which in a few left the potential's cell as it was.", "In our tests the cohesive energies of 22 transition metals missed by 0.4 eV per atom on average, and a compound carries its elements' errors in proportion.", "The states at the Fermi level are averaged over about 0.1 eV.", "The formation energy is relative to double hcp La, fcc Cu, fcc Al and diamond Ge.", "Our list of phases has no other structure of this formula, so none was compared."], "structure": {"cell": {"a": 4.123, "c": 11.381}, "sites": [["La", "2a", 0, 0, 0], ["Cu", "2c", 0, 0.5, 0.25], ["Al", "2d", 0, 0.5, 0.75], ["Ge", "4e", 0, 0, 0.3802]], "relaxed_in": "r²SCAN", "before_relaxation": {"source": "a calculated one from the Alexandria database", "space_group": "I-4m2", "cell": {"a": 4.135, "c": 11.471}, "sites": [["La", "2a", 0, 0, 0], ["Cu", "2c", 0, 0.5, 0.25], ["Al", "2d", 0, 0.5, 0.75], ["Ge", "4e", 0, 0, 0.3826]]}}, "values": {"formation_energy_eV_per_atom": -0.53, "energy_above_hull_meV_per_atom": 54, "cohesive_energy_eV_per_atom": 4.37, "band_gap_eV": 0.0, "states_at_fermi_level_per_eV_per_atom": 0.39, "unenhanced_sommerfeld_coefficient_mJ_per_K2_per_mol_of_atoms": 0.93, "density_g_per_cm3": 6.43, "volume_Å3_per_atom": 19.35, "magnetic_order": "none", "dimensions_of_bonding": 3, "is_polar": false, "nearest_neighbours_Å": {"Al–Ge": 2.54, "Cu–Ge": 2.54, "La–Ge": 3.22}, "neighbours": {"La": "8 Ge at 3.22 Å, 4 Cu at 3.51 Å and 4 Al at 3.51 Å", "Cu": "4 Ge at 2.54 Å, 4 Al at 2.92 Å and 4 La at 3.51 Å", "Al": "4 Ge at 2.54 Å, 4 Cu at 2.92 Å and 4 La at 3.51 Å", "Ge": "2 Cu at 2.54 Å, 2 Al at 2.54 Å, 1 Ge at 2.73 Å and 4 La at 3.22 Å"}, "lowest_mixture_of_other_formulas": [{"formula": "LaCuGe2", "space_group": "Cmcm", "share_of_atoms": 0.6, "formation_energy_eV_per_atom": -0.678, "structure_is_from": "the Materials Project"}, {"formula": "LaCuAl4Ge2", "space_group": "R-3m", "share_of_atoms": 0.4, "formation_energy_eV_per_atom": -0.443, "structure_is_by_analogy": true}], "energy_above_that_mixture_meV_per_atom": 54}, "notes_on_the_results": {"notes": ["No lower state came from starting with parallel or opposed spins."]}, "run_times": {"relaxation_and_ground_state": ["The learned potential PET-MAD, first guess at the structure, which DFT may not use (5 atoms): 15 s on 4 vCPUs (AMD EPYC).", "r²SCAN single point, 10 runs: from 8 s (5 atoms, 400 k-points, light settings) to 31 s (10 atoms, 200 k-points, spin-polarised, light settings) on 4 vCPUs (AMD EPYC), summing to 2.2 min.", "r²SCAN single point (10 atoms, 288 k-points, spin-polarised, light settings): 17 s on 16 vCPUs (AMD EPYC).", "r²SCAN relaxation, 2 runs (5 atoms): 14 s (400 k-points, 5 steps) and 18 s (864 k-points, 4 steps) on 4 vCPUs (AMD EPYC).", "r²SCAN single point with band energies (5 atoms, 512 k-points, bands at 187 k-points): 20 s on 4 vCPUs (AMD EPYC).", "Together these used 18 vCPU-minutes."]}}